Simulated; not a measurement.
{"formula": "Sc6GaS5", "space_group": "C2/m", "property": "optical response and colour of a metal", "method": {"name": "r²SCAN", "program": "dft", "known_error": "In our tests on 21 metals, its reflectance near 633 nm missed the measured one by 4 percentage points in the median, but by 19 to 28 in copper, TiN and AuAl₂, and in an earlier test by 38 in VN."}, "notes": ["The spectrum is that of independent particles, without local fields or spin–orbit coupling. The free electrons' damping isn't calculated, but taken as 0.1 eV. The transitions between bands are smeared by 0.1 eV, and their lifetimes, which would smooth peaks and dips, are left out.", "A reflectance is a flat surface's at normal incidence, and the colour is that of its mirror reflection in daylight. They and ε are means over polarisations. The film is free-standing and has that mean ε, and the sunlight is AM1.5G. The sphere is far smaller than the wavelength, and a value for a range is a mean over photon energy.", "The lowest plasmon is taken as the first energy at which ε₁ rises through zero with an ε₂ under 2, or under 5 if that zero is sharp. The strongest peak of energy loss can lie far higher. Over 8 eV ε₁ often grazes zero, so the plasmon can be many eV wide, and another zero could have counted. Its energy hasn't been tested against measurement."], "structure": {"cell": {"a": 6.459, "b": 11.164, "c": 6.45, "beta": 109.46}, "sites": [["Sc", "4i", 0.249, 0, 0.7521], ["Sc", "8j", 0.2513, 0.3338, 0.751], ["Ga", "2a", 0, 0, 0], ["S", "2d", 0, 0.5, 0.5], ["S", "4g", 0, 0.3336, 0], ["S", "4h", 0, 0.1673, 0.5]], "relaxed_in": "r²SCAN", "starting_structure": "a calculated one from the Alexandria database"}, "values": {"unscreened_plasma_energy_of_free_electrons_eV": 4.29, "least_unscreened_plasma_energy_over_polarisations_eV": 4.2, "polarisation_of_plasmon_and_onset": "none, as they are those of the mean ε", "lowest_plasmon_eV": 18.78, "interband_onset_eV": null, "reflectance_percent": {"450 nm": 39, "550 nm": 46, "633 nm": 46, "650 nm": 45}, "permittivity_at_633_nm": {"ε1": 0.19, "ε2": 12}, "interband_ε2": {"0.5 eV": 25, "0.75 eV": 8.9, "1 eV": 6.3, "1.25 eV": 7.9, "1.5 eV": 12, "2 eV": 12, "3 eV": 5.3, "5 eV": 5.4}, "colour_CIELAB": {"L*": 73, "a*": -3, "b*": 7, "C*": 8}, "sunlight_absorbed_by_an_opaque_piece_percent": 50, "daylight_through_a_10_nm_film_percent": 39, "width_of_hyperbolic_range_eV": 0.0, "absorption_of_a_small_sphere_in_water_um2_per_um3": {"400 to 700 nm": 29, "700 to 1350 nm": 12}, "mean_interband_ε2_from_800_to_2500_nm": 10}, "ground_state": {"method": "r²SCAN", "program": "dft", "energy_above_hull_meV_per_atom": 18, "magnetic_order": "none"}, "notes_on_the_results": {"notes": ["The free electrons' plasma energy is 4.29 eV (4.4 nearly perpendicular to the ab plane, 4.3 at 9° from a and 4.2 along b). The mean ε₁ first rises through zero at 1.29 eV, but with an ε₂ of 9.3 that is too damped to count as a plasmon. The lowest zero that is sharp, or has little loss, is the plasmon at 18.78 eV.", "Up to 8 eV, the mean ε₂ of the transitions between bands has local peaks of 12 at 1.8 eV and 6.9 at 5.6 eV. It is already over 1 at 0.3 eV, the lowest energy that is looked at, so no onset is given. A clear window, in which it stays under 1 just above the plasmon, is looked for only where the plasmon lies under 5 eV.", "At 633 nm, by axis, ε is −0.36 + 13i at 20° from a, 0.16 + 12i along b and 0.76 + 13i at 39° from c. Depending on the polarisation, the reflectance runs from 45 to 47%, a contrast of 2 points.", "Between 0.5 and 5 eV, a small sphere of it in water absorbs with its most prominent peak at 3.72 eV, where its cross-section for each volume is 45 μm² per μm³ and ε is 0.67 + 3.8i for the polarisation that absorbs most. The sphere's plasmon needs ε₁ near −3.5 and a small ε₂.", "From 1.24 eV to 1.41 eV, ε₁ is negative for one polarisation and positive for another, and that is the widest of several such stretches. But to count as hyperbolic it has to be larger in size than ε₂ in both, and no such range is 0.05 eV wide. Within that stretch it comes nearest at 1.28 eV, where ε is −1.6 + 9.5i at 42° from c and 1.4 + 8.7i at 23° from a."]}, "run_times": {"this_property": ["r²SCAN single point with independent-particle optics (12 atoms, 256 k-points, 128-point k-mesh for the optics, 151 bands, k·p interpolation between the k-points): 47 s on 16 vCPUs (Intel Xeon)."]}}